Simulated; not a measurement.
{"formula": "RuP4", "space_group": "P2_1/c", "property": "band gap under pressure", "method": {"name": "r²SCAN, from cells of slightly less and more volume with the shape and atoms relaxed, at 0 K", "program": "dft", "known_error": "In our tests of r²SCAN on nine mostly stiff crystals without moments, the gap's dE/d ln V was on average 1.0 eV from the measured one and its dE/dP 7 meV per GPa, though a soft crystal's error per GPa can be many times that."}, "caution": "Some of these results are doubtful; see the notes after them.", "structure": {"cell": {"a": 4.703, "b": 4.691, "c": 7.122, "beta": 99.49}, "sites": [["Ru", "2a", 0, 0, 0], ["P", "4e", 0.2151, 0.1911, 0.7485], ["P", "4e", 0.3797, 0.6493, 0.0888]], "relaxed_in": "r²SCAN", "starting_structure": "a calculated one from the Materials Project"}, "values": {"gap_slope_with_pressure_meV_per_GPa": -3.4, "gap_slope_with_log_volume_eV": 0.54, "least_direct_gap_slope_with_log_volume_eV": 0.16, "hydrostatic_bulk_modulus_GPa": 157}, "ground_state": {"method": "r²SCAN", "program": "dft", "energy_above_hull_meV_per_atom": 17, "band_gap_eV": 0.96, "magnetic_order": "none"}, "notes_on_the_results": {"notes": ["With 2% less and more volume (steps of 0.02 in ln V), and the shape and atoms relaxed, the pressure changes by +3.30 and −3.00 GPa, which is a bulk modulus of 157 GPa. Each 1% of volume changes a by 0.36%, b by 0.35% and c by 0.30%, and the angles too.", "The r²SCAN gap changes by −12 meV when squeezed and by +10 meV when stretched, so dE/d ln V is 0.54 eV and dE/dP is −3.4 meV per GPa.", "The least direct gap changes by −4 meV when squeezed and by +2 meV when stretched, so its dE/d ln V is 0.16 eV and its dE/dP is −1.0 meV per GPa.", "A slope of under 1 eV in the volume is within the method's error, so even its sign is unsure.", "The remaining notes are on the crystal's structure and ground state.", "The crystal lies 17 meV per atom above another structure of this formula, a measured one (COD 1534314) in space group P-1.", "At its size, the gap in r²SCAN is typically 20 to 40% too narrow, by our tests, and can be under half the real one."]}, "run_times": {"this_property": ["r²SCAN relaxation in a fixed cell, 7 runs (10 atoms, 252 k-points): from 6 s (2 steps) to 9 s (4 steps) on 16 vCPUs (AMD EPYC), summing to 52 s.", "r²SCAN single point with band energies, 3 runs (10 atoms, bands at 76 k-points): from 10 s to 15 s (both of those: 160 k-points) on 4 vCPUs (AMD EPYC), summing to 37 s.", "Together these used 16 vCPU-minutes."]}}